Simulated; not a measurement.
{"formula": "PtS2", "space_group": "P-3m1", "property": "point defect", "of": {"defect": "Cl on S's site"}, "method": {"name": "r²SCAN+rVV10 supercell at one k-point, searched from several starting structures in PBEsol, corrected for its size, and set against HSE06's band edges", "program": "VASP 6.6.1, with our DFT code for the band edges and the permittivity, and pydefect 0.10.1 for the correction", "known_error": "Twenty donors' levels were 0.15 eV from measured ones on average, but the seven deeper than 0.1 eV were 0.4 off and the worst 1.4; formation energies were 0.5 eV off for Schottky and Frenkel pairs, nearly all in halides, and a like calculation of neutral oxygen vacancies was 0.8 eV off."}, "notes": ["Charges from +1 to −3 were calculated, in a supercell of 54 atoms whose images lie 10.7 Å apart. There, at one mean-value k-point, away from Γ, VASP relaxed 15 defect structures with PBEsol, and then, with r²SCAN+rVV10, the best at each charge that the defect held. A relaxation stops, often at its first step in the second functional, once it is predicted to gain under 4 meV more in the first or 8 meV in the second, and that gain is counted. One that runs out of steps may have up to 50 meV left. The size correction (after Kumagai and Oba) uses a static permittivity of 9.9 to 19.4 by axis.", "Cl₂ is taken as no richer than at 1000 K and 1 bar, and all else is at 0 K."], "caution": "Some of these results are doubtful; see the notes after them.", "values": {"host_band_gap_eV": 1.22, "stable_charges": [1, 0], "transition_levels": [{"charges": "+1/0", "above_valence_band_eV": 0.77, "below_conduction_band_eV": 0.45}], "formation_energy_with_fermi_level_at_valence_band_top_eV": {"+1": 0.79, "0": 1.56, "-1": 3.11, "-2": 4.66}, "formation_energy_with_fermi_level_in_mid_gap_eV": 1.4, "growth_for_these_energies": {"favours_the_defect": "most", "chemical_potentials_from_elements_at_0_K_eV": {"Cl": -1.2, "S": -0.3}, "in_equilibrium_with": ["Cl₂ gas at 1000 K and 1 bar", "solid PtS from the Materials Project"]}, "unpaired_electrons": {"+1": 0, "0": 1}, "capture_of_a_carrier": {"charge_before": 0, "captures": "hole", "zero_phonon_line_eV": 0.77, "relaxation_energy_eV": 0.19, "mean_phonon_energy_meV": 28, "huang_rhys_factor": 6.6, "classical_barrier_to_nonradiative_capture_eV": 0.45, "emission_peak_if_radiative_eV": 0.58, "emission_width_at_300_K_eV": 0.24}}, "structure": {"cell": {"a": 3.552, "c": 5.127}, "sites": [["Pt", "1a", 0, 0, 0], ["S", "2d", "1/3", "2/3", 0.2391]], "relaxed_in": "r²SCAN+rVV10", "starting_structure": "a measured one from the Crystallography Open Database"}, "ground_state": {"method": "r²SCAN+rVV10", "program": "our DFT code", "energy_above_hull_meV_per_atom": 0, "magnetic_order": "none"}, "notes_on_the_results": {"notes": ["Aligned by the mean electrostatic potential, HSE06's valence-band top lies 0.21 eV below r²SCAN+rVV10's, and its conduction-band bottom 0.23 eV above r²SCAN+rVV10's, whose gap is 0.77 eV with the supercell's settings. These values leave out spin–orbit coupling, which widens the ground state's gap by 0.05 eV. Unless it is said below, a deep level stays put while those edges move, so its depth changes by that edge's shift.", "No negative state was found to be stable in the gap (though the crossing (0/−1) lies only 0.33 eV inside the conduction band).", "At a charge of +1, it has 3 Pt at 2.48 Å, where S had 3 Pt at 2.39 Å. At a charge of 0, with one unpaired electron and 59% of the atoms' spin on one Pt and one S, it has 3 Pt at 2.46 to 2.71 Å, where S had 3 Pt at 2.39 Å.", "At a charge of 0 the defect can capture a hole from the valence-band top, which frees 0.77 eV. The atoms then move, by 2.0 amu^½ Å in mass-weighted distance, and give 0.19 eV to phonons, so the emission peaks at 0.58 eV. By the forces that set off that motion, the phonons' mean energy is 28 meV, and so the Huang–Rhys factor is 6.6. That makes the band 0.17 eV wide at half its height in the cold, and 0.24 eV at 300 K. The two states' parabolas cross 0.45 eV up, which is the classical barrier to capture without light. Any error in HSE06's gap passes into these energies. Stiff modes rule the phonons' mean energy, so the Huang–Rhys factor is a lower bound. In our tests in GaN, this method's emission peaks were 0.15 to 0.9 eV too low.", "With the Fermi level at the valence-band top, the formation energy is 6.50 eV at a charge of −3. By these runs that charge is never stable, and in a larger cell the defect may not keep it.", "At a charge of −1 and −2, where it isn't stable, the last carriers may be the band's own, which only so small a cell holds near the defect. Only the nearest neighbours are listed, so longer bonds may be left out.", "The remaining notes are on the crystal's structure and ground state.", "At its size, the gap in r²SCAN+rVV10 is typically 20 to 40% too narrow, by our tests, and can be under half the real one."]}, "run_times": {"this_property": ["Our DFT code, r²SCAN single point, 2 runs (3 atoms): 2 s (240 k-points) and 7 s (864 k-points) on 4 vCPUs (Intel Xeon).", "Our DFT code, r²SCAN single point with band energies, 4 runs (3 atoms): from 2 s (384 k-points, bands at 4 k-points) to 11 s (450 k-points, bands at 232 k-points) on 4 vCPUs, summing to 23 s.", "Our DFT code, HSE06 single point with band energies (3 atoms, 288 k-points, bands at 3 k-points): 16 s on 16 vCPUs (AMD EPYC).", "Our DFT code, HSE06 single point (3 atoms, 288 k-points): 7 s on 16 vCPUs (AMD EPYC).", "Our DFT code, r²SCAN DFPT Γ-point phonons, permittivity and Born charges with their ground state (3 atoms, 450 k-points, 576-point k-mesh for the field's response in a reduced basis): 79 s on 4 vCPUs (AMD EPYC).", "pydefect, finite-size charge corrections, 18 runs: 2 to 3 s each on 4 vCPUs, summing to 43 s.", "Its runs, timed or not, include those on the perfect crystal, and any on an element, but not those behind its hull of competing phases."]}}